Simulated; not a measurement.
{"formula": "Pb2SiO4", "space_group": "C2/c", "property": "orbital make-up of the electronic states", "method": {"name": "r²SCAN, with Löwdin's projections of the states", "program": "our DFT code", "known_error": "In our tests on 61 crystals, our DFT code and VASP agreed within 0.05 eV on a centre and 1 point on a share nine times in ten, but another choice of orbitals often changes a share by 10 to 60% of itself, and typically moves a centre by 0.1 eV, or by 0.3 for an early metal's d and 0.7 for a metal's p."}, "notes": ["Our DFT code projects the states on free atoms' orbitals, made orthogonal by Löwdin's method, and our own script averages over energy, so counts and shares are approximate.", "A shell's centre is the mean energy of the middle 80% of its filled states, over all its element's atoms, and its marks are the means around their 10% and 90% points. Its count includes its share of the bonds, so a formally empty shell has one too.", "What a shell has below the lowest energy that is counted, as in the 2s bands of N, O and F, is left out, so its count can be short.", "Energies are from the valence-band top, and states are counted down to −12 eV, or −17 for Pb 6s. A shell may have gaps between its marks, so its centre is a mean and needn't be a level. Weight in a distant band can pull a mark far out, and the centre too.", "The shares of the highest filled and the lowest empty state are means over any states that are degenerate with them. Those within 0.3 eV can differ, since a flatter band nearby can outweigh that state.", "The rest of the states lies in shells that aren't named, such as most elements' outer s, or in no orbital, as between the atoms.", "These states are calculated without spin–orbit coupling, which would split Pb 6p.", "The remaining notes are on the crystal's structure and ground state.", "The gap in r²SCAN is typically 20 to 30% too narrow, by our tests.", "With spin–orbit coupling a gap in r²SCAN is usually too narrow, so it needn't be nearer the real one than the gap without."], "caution": "The crystal's structure or ground state is in some doubt; see the notes after the results.", "values": {"filled_shells": {"Pb 6s": {"electrons_per_atom": 1.8, "centre_eV": -5.71, "lower_mark_eV": -7.7, "upper_mark_eV": -0.7}, "Pb 6p": {"electrons_per_atom": 1.1, "centre_eV": -2.9, "lower_mark_eV": -5.5, "upper_mark_eV": -0.9}, "Si 3p": {"electrons_per_atom": 0.9, "centre_eV": -5.11, "lower_mark_eV": -8.0, "upper_mark_eV": -2.5}, "O 2p": {"electrons_per_atom": 5.1, "centre_eV": -3.02, "lower_mark_eV": -6.7, "upper_mark_eV": -1.1}}, "shares_within_0.3_eV_of_the_valence_band_top_percent": {"O 2p": 63, "Pb 6s": 27, "Pb 6p": 9, "the rest": 2}, "shares_within_0.3_eV_of_the_conduction_band_bottom_percent": {"Pb 6p": 70, "O 2p": 11, "Pb 6s": 2, "the rest": 16}, "shares_of_the_highest_filled_state_percent": {"O 2p": 64, "Pb 6s": 26, "Pb 6p": 9, "the rest": 2}, "shares_of_the_lowest_empty_state_percent": {"Pb 6p": 70, "O 2p": 11, "Pb 6s": 2, "Si 3p": 1, "the rest": 17}}, "structure": {"cell": {"a": 12.248, "b": 7.605, "c": 19.495, "beta": 96.88}, "sites": [["Pb", "8f", 0.1207, 0.1256, 0.4835], ["Pb", "8f", 0.1243, 0.3761, 0.9913], ["Pb", "8f", 0.1994, 0.1228, 0.1552], ["Pb", "8f", 0.2323, 0.3736, 0.6573], ["Si", "8f", 0.0235, 0.1595, 0.8305], ["Si", "8f", 0.0234, 0.4106, 0.3306], ["O", "4e", 0, 0.3429, 0.25], ["O", "4e", 0, 0.9079, 0.25], ["O", "8f", 0.0311, 0.3746, 0.8284], ["O", "8f", 0.0795, 0.1059, 0.6286], ["O", "8f", 0.0792, 0.3558, 0.1281], ["O", "8f", 0.139, 0.0868, 0.8687], ["O", "8f", 0.1392, 0.3386, 0.3688], ["O", "8f", 0.2031, 0.376, 0.543], ["O", "8f", 0.2047, 0.1265, 0.0427]], "relaxed_in": "r²SCAN", "starting_structure": "a calculated one from the Materials Project"}, "ground_state": {"method": "r²SCAN", "program": "our DFT code", "energy_above_hull_meV_per_atom": 0, "magnetic_order": "none"}, "notes_on_the_results": {"notes": ["The remaining notes are on the crystal's structure and ground state.", "The crystal's relaxation began in space group C2 with 56 atoms in the primitive cell, and ended within 0.03 Å of the higher symmetry of space group C2/c.", "The ground state's band edges weren't searched for again with spin–orbit coupling, so its gap with that may be too wide."]}, "run_times": {"this_property": ["Our DFT code, r²SCAN single point with density of states (56 atoms, 48 k-points, 243-point k-mesh for the density of states): 5.2 min on 16 vCPUs (Intel Xeon)."]}}